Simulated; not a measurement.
{"formula": "Tl2PdF4", "space_group": "C2/m", "property": "electric field gradients and quadrupole couplings", "method": {"name": "r²SCAN", "program": "dft", "known_error": "In our tests on 74 crystals, 83 quadrupole couplings of various elements lay typically 10% from the measured ones, and within 25% four times in five, though small ones can be far off."}, "notes": ["The gradients are for atoms at rest. Vzz is the tensor's principal value of largest size.", "Spin–orbit coupling is left out, which can move the gradients at and beside Tl. In our tests it moved some heavy elements' by next to nothing, and Bi's in Bi₂Se₃ by over half.", "We haven't compared a gradient at Tl with measurement, so the known error doesn't cover it.", "The remaining notes are on the crystal's structure and ground state.", "In our tests on compounds of Rh, Ir, Pd, Pt or Au with oxygen or a halogen, the gap in r²SCAN was typically 30 to 50% narrower than HSE06's, which may itself be too wide."], "values": {"sites": {"Tl": {"Vzz_1e21_V_per_m2": -3.03, "asymmetry": 0.04}, "Pd": {"Vzz_1e21_V_per_m2": null}, "F": {"Vzz_1e21_V_per_m2": 13.7, "asymmetry": 0.05, "Vzz_axis": "towards a neighbouring Pd"}}}, "structure": {"cell": {"a": 9.812, "b": 6.047, "c": 4.506, "beta": 85.52}, "sites": [["Tl", "4i", 0.3413, 0, 0.296], ["Pd", "2a", 0, 0, 0], ["F", "8j", 0.1043, 0.2337, 0.1879]], "relaxed_in": "r²SCAN", "starting_structure": "a calculated one, made by putting other elements into a structure from the Materials Project or the Crystallography Open Database and relaxing it with the learned potential PET-OMat"}, "ground_state": {"method": "r²SCAN", "program": "dft", "energy_above_hull_meV_per_atom": 20, "magnetic_order": "none"}, "notes_on_the_results": {"notes": ["In 10²¹ V/m², Vzz comes out as −23.3 (asymmetry 0.03) at Pd. That isn't given as a value, since it's what is left of large parts that cancel, on which our codes have disagreed.", "Among the atoms of F, Vzz lies along 2 different directions.", "By Löwdin's projections, F's p orbital along the axis of Vzz holds 1.74 electrons, and the two across it 1.92 each on average. These counts move charge from anions to cations, so they compare only between sites with like neighbours, and to about 0.03 electron. In our tests an imbalance of under 0.2 electron followed the gradient poorly."]}, "run_times": {"this_property": ["r²SCAN single point with electric field gradients (7 atoms, 288 k-points): 11 s on 4 vCPUs (Intel Xeon).", "r²SCAN single point (7 atoms, 288 k-points): 26 s on 4 vCPUs (Intel Xeon).", "Together these used 2.5 vCPU-minutes."]}}